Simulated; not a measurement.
{"formula": "Ti2NiZn", "space_group": "P4mm", "property": "optical response and colour of a metal", "method": {"name": "r²SCAN", "program": "dft", "known_error": "In our tests on 21 metals, its reflectance near 633 nm missed the measured one by 4 percentage points in the median, but by 19 to 28 in copper, TiN and AuAl₂, and in an earlier test by 38 in VN."}, "notes": ["The spectrum is that of independent particles, without local fields or spin–orbit coupling. The free electrons' damping isn't calculated, but taken as 0.1 eV. The transitions between bands are smeared by 0.1 eV, and their lifetimes, which would smooth peaks and dips, are left out.", "A reflectance is a flat surface's at normal incidence, and the colour is that of its mirror reflection in daylight. They and ε are means over polarisations. The film is free-standing and has that mean ε, and the sunlight is AM1.5G. The sphere is far smaller than the wavelength, and a value for a range is a mean over photon energy. The dip is the lowest clear local minimum from 390 to 750 nm, and its place is only rough.", "The lowest plasmon is taken as the first energy at which ε₁ rises through zero with an ε₂ under 2, or under 5 if that zero is sharp. The strongest peak of energy loss can lie far higher. Over 8 eV ε₁ often grazes zero, so the plasmon can be many eV wide, and another zero could have counted. Its energy hasn't been tested against measurement."], "structure": {"cell": {"a": 3.027, "c": 6.222}, "sites": [["Ti", "1a", 0, 0, 0], ["Ti", "1b", 0.5, 0.5, 0.2867], ["Ni", "1a", 0, 0, 0.5119], ["Zn", "1b", 0.5, 0.5, 0.7284]], "relaxed_in": "r²SCAN", "starting_structure": "a calculated one from the Alexandria database"}, "values": {"unscreened_plasma_energy_of_free_electrons_eV": 4.05, "least_unscreened_plasma_energy_over_polarisations_eV": 3.12, "polarisation_of_plasmon_and_onset": "across c", "lowest_plasmon_eV": 14.85, "interband_onset_eV": null, "reflectance_percent": {"450 nm": 50, "550 nm": 60, "633 nm": 55, "650 nm": 56}, "permittivity_at_633_nm": {"ε1": 5.4, "ε2": 26}, "dip_in_reflectance": {"wavelength_nm": 440, "reflectance_percent": 50}, "interband_ε2": {"0.5 eV": 24, "0.75 eV": 31, "1 eV": 32, "1.25 eV": 28, "1.5 eV": 32, "2 eV": 26, "3 eV": 19, "5 eV": 8.6}, "colour_CIELAB": {"L*": 81, "a*": -5, "b*": 5, "C*": 7}, "sunlight_absorbed_by_an_opaque_piece_percent": 43, "daylight_through_a_10_nm_film_percent": 16, "width_of_hyperbolic_range_eV": 0.0, "absorption_of_a_small_sphere_in_water_um2_per_um3": {"400 to 700 nm": 12, "700 to 1350 nm": 4.2}, "mean_interband_ε2_from_800_to_2500_nm": 29}, "ground_state": {"method": "r²SCAN", "program": "dft", "energy_above_hull_meV_per_atom": 46, "magnetic_order": "none"}, "notes_on_the_results": {"notes": ["The free electrons' plasma energy is 4.05 eV (4.4 across c and 3.1 along c). The plasmon is given for light polarised across c, where the crystal conducts best. That polarisation's ε₁ first rises through zero at 0.70 eV, but with an ε₂ of 39 that is too damped to count as a plasmon. The lowest zero that is sharp, or has little loss, is the plasmon at 14.85 eV. By axis, the lowest plasmons are: none under 8 eV (a zero at 0.70 eV is too damped) across c and 7.26 eV (a zero at 0.58 eV is too damped) along c.", "Up to 8 eV, the mean ε₂ of the transitions between bands has a local peak of 32 at 0.9 eV. For light polarised across c, the ε₂ of the transitions between bands is already over 1 at 0.3 eV, the lowest energy that is looked at, so no onset is given. A clear window, in which it stays under 1 just above the plasmon, is looked for only where the plasmon lies under 5 eV.", "At 633 nm, depending on the polarisation, it reflects 55% across c and 57% along c, a contrast of 2 points.", "The absorption of a small sphere of it in water has no strong, clear peak between 0.5 and 5 eV, but rises to 62 μm² per μm³ by 5 eV. The sphere's plasmon needs ε₁ near −3.5 and a small ε₂.", "From 7.27 eV to 7.42 eV, ε₁ is negative for one polarisation and positive for another, and that is the widest of several such stretches. But to count as hyperbolic it has to be larger in size than ε₂ in both, and no such range is 0.05 eV wide. Within that stretch it comes nearest at 7.32 eV, where ε is −1.8 + 4.4i across c and 0.24 + 3.8i along c."]}, "run_times": {"this_property": ["r²SCAN single point with independent-particle optics (4 atoms, 980 k-points, 245-point k-mesh for the optics, 62 bands, k·p interpolation between the k-points): 31 s on 4 vCPUs (AMD EPYC)."]}}